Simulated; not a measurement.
{"formula": "RuBrF3", "space_group": "Cmmm", "property": "refractive index and optical absorption", "method": {"name": "r²SCAN+rVV10 by independent particles, moved to HSE06's gap, without excitons, local fields, phonons or spin–orbit coupling", "program": "dft", "known_error": "We have no test on magnets, and in our tests on 54 other crystals with direct gaps over 1.2 eV, it missed the refractive index measured below the gap by 3% on average."}, "notes": ["In a magnet one shift for all transitions is crude, and those within an ion's own shell, which colour many such crystals, are missing. Local fields would lower the index and the absorption most for light polarised perpendicular to its chains.", "The onsets share the error of HSE06's gap. In our one test on a magnet of a 4d or 5d metal HSE06's gap was about 2 eV wider than the measured one, and in 44 magnetic insulators of 3d metals it missed by 0.7 eV on average.", "Coordinates of k are in the reciprocal axes of the conventional cell.", "The remaining notes are on the crystal's structure and ground state.", "Without a U, the gap in r²SCAN+rVV10 of a compound with moments on an open d shell can be several times too narrow.", "r²SCAN+rVV10 can choose the wrong magnetic order, or give one to a crystal that really has none."], "caution": "The crystal's structure or ground state is in some doubt; see the notes after the results.", "values": {"refractive_index_at_long_wavelengths": 2.07, "electronic_permittivity": 4.28, "refractive_index_at_589_nm": 2.2, "refractive_index_at_589_nm_by_polarisation": {"along a": 2.12, "along b": 2.11, "along c": 2.36}, "birefringence_at_long_wavelengths": 0.209, "birefringence_at_589_nm": 0.245, "abbe_number": null, "onset_of_direct_absorption_at_1_per_μm_eV": 2.78, "onset_above_band_gap_eV": 0.05, "onset_of_direct_absorption_at_10_per_μm_eV": 3.12, "direct_absorption_at_589_nm_per_μm": 0, "efficiency_of_an_ideal_solar_cell_0.5_μm_thick_by_direct_absorption_percent": 7.4}, "structure": {"cell": {"a": 6.771, "b": 7.187, "c": 6.791}, "sites": [["Ru", "4k", 0, 0, 0.2686], ["Br", "4g", 0.2406, 0, 0], ["F", "4h", 0.1898, 0, 0.5], ["F", "8n", 0, 0.2581, 0.279]], "relaxed_in": "r²SCAN+rVV10", "starting_structure": "a calculated one from the Alexandria database"}, "ground_state": {"method": "r²SCAN+rVV10", "program": "dft", "energy_above_hull_meV_per_atom": 21, "magnetic_order": "antiferromagnetic"}, "notes_on_the_results": {"notes": ["Every transition is moved up by 1.27 eV, which makes the least direct gap 2.73 eV, as in HSE06. That is also its band gap.", "The transition across r²SCAN+rVV10's least direct gap, at a point near k = (0.79, 0, 0.5), is forbidden or nearly so: its Kane energy 2|p|²/m is under 0.01 eV. The first transition at that point whose mean Kane energy is 1 eV or more lies 2.49 eV higher.", "Some polarisation reaches 1 per μm at 2.76 eV, and at 3.07 eV all of them do, a spread of 0.31 eV. By axis, it is first reached at 2.76 eV along a, 3.07 eV along b and 2.96 eV along c.", "Up to 10 eV, the mean ε₂, smoothed by 0.1 eV, has 6 peaks, of which the lowest in energy and the most prominent are 4.2 at 3.3 eV, 6.3 at 5.5 eV, 5.4 at 6.2 eV and 4.8 at 9.0 eV.", "The mean index rises by 0.1499 from 656 to 486 nm, for an Abbe number of 8.0, which doesn't count, since the crystal absorbs at or near those wavelengths.", "Sunlight (AM1.5G) offers 3.7 mA/cm² above the band gap of 2.73 eV, of which a film 500 nm thick on a mirror, with no reflection at its front, absorbs 3.3. With only the radiative loss of a perfect absorber with that gap, a film's efficiency would be 7.4%.", "The remaining notes are on the crystal's structure and ground state.", "The crystal's relaxation began in space group C2/m with 10 atoms in the primitive cell, and ended within 0.03 Å of the higher symmetry of space group Cmmm.", "The ground state leaves out spin–orbit coupling, which is strong on Ru, and can change or remove the moments, and with them the order and any gap."]}, "run_times": {"this_property": ["HSE06 single point with band energies (10 atoms, 45 k-points, bands at 7 k-points, spin-polarised): 35 s on 16 vCPUs (AMD EPYC).", "r²SCAN+rVV10 single point with independent-particle optics (10 atoms, 256 k-points, 89 bands, k·p interpolation between the k-points, spin-polarised): 54 s on 16 vCPUs (AMD EPYC).", "r²SCAN+rVV10 single point with independent-particle optics (10 atoms, 256 k-points, 1 k-point for the optics, 24 empty bands, spin-polarised): 37 s on 16 vCPUs (AMD EPYC).", "Together these used 34 vCPU-minutes."]}}